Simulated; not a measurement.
{"formula": "InAlP2Se8", "space_group": "P222", "property": "second-order optical susceptibility", "method": {"name": "r²SCAN perturbation theory to third order, for the electrons at low frequency with the ions held, on the structure from r²SCAN+rVV10", "program": "The DFT code, with our own scripts for the figures over directions", "known_error": "In our tests on 17 crystals with gaps over 1.5 eV in r²SCAN, a main entry was typically 15% from the one measured with infrared light and at worst 3 times it, in NaNO₂, and small entries were far rougher."}, "notes": ["The response has local fields but no excitons, and keeps r²SCAN's own gap, which is about 2.0 eV on its k-mesh, though a mesh can miss the band edges.", "d is half of χ⁽²⁾, in Voigt's notation with x, y and z along a, b and c. Symmetry, and Kleinman's at low frequency, gives the entries that aren't listed, and all change sign in the inverted crystal.", "A powder's d is Kurtz and Perry's root mean square over orientations, which ignores phase matching. The largest d is a size, without its sign.", "The remaining notes are on the crystal's structure and ground state.", "The gap in r²SCAN+rVV10 is typically 20 to 30% too narrow, by our tests."], "caution": "The crystal's structure or ground state is in some doubt; see the notes after the results.", "structure": {"cell": {"a": 6.009, "b": 6.404, "c": 9.333}, "sites": [["In", "1a", 0, 0, 0], ["Al", "1g", 0, 0.5, 0.5], ["P", "1c", 0, 0.5, 0], ["P", "1h", 0.5, 0.5, 0.5], ["Se", "4u", 0.2202, 0.2906, 0.1293], ["Se", "4u", 0.2709, 0.2908, 0.6208]], "relaxed_in": "r²SCAN+rVV10", "starting_structure": "a calculated one, made by putting other elements into a structure from the Materials Project or the Crystallography Open Database and relaxing it with the learned potential PET-OMat"}, "values": {"powder_d_pm_per_V": 9.01, "largest_d_with_pump_and_harmonic_polarised_alike_pm_per_V": 12.3, "light_polarised_for_that_d": "at θ = 55° from z and φ = 45° from x", "d_pm_per_V": {"d14": 10.7}, "refractive_indices_for_light_polarised": {"along a": 2.276, "along b": 2.269, "along c": 2.212}, "miller_ratio_pm_per_V": 0.133}, "ground_state": {"method": "r²SCAN+rVV10", "program": "dft", "energy_above_hull_meV_per_atom": 81, "magnetic_order": "none"}, "notes_on_the_results": {"notes": ["Miller's ratio is the powder's d over the cube of the mean linear susceptibility. The run bounds its own numerical error at 0.05 pm/V in an entry of d.", "The remaining notes are on the crystal's structure and ground state.", "In a separate calculation of its elastic constants at 0 K, a strain lowered the structure's energy, so it came out mechanically unstable. These values are for it undistorted."]}, "run_times": {"this_property": ["r²SCAN DFPT Raman tensors and χ⁽²⁾ with their ground state (12 atoms, 48 k-points, further k-points of its own for the field's response): 84 s on 16 vCPUs (Intel Xeon)."]}}